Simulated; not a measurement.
{"formula": "Hf4Zr5", "space_group": "I4/mmm", "property": "optical response and colour of a metal", "method": {"name": "r²SCAN", "program": "dft", "known_error": "In our tests on 21 metals, its reflectance near 633 nm missed the measured one by 4 percentage points in the median, but by 19 to 28 in copper, TiN and AuAl₂, and in an earlier test by 38 in VN."}, "notes": ["The spectrum is that of independent particles, without local fields or spin–orbit coupling. The free electrons' damping isn't calculated, but taken as 0.1 eV. The transitions between bands are smeared by 0.1 eV, and their lifetimes, which would smooth peaks and dips, are left out.", "A reflectance is a flat surface's at normal incidence, and the colour is that of its mirror reflection in daylight. They and ε are means over polarisations. The film is free-standing and has that mean ε, and the sunlight is AM1.5G. The sphere is far smaller than the wavelength, and a value for a range is a mean over photon energy.", "The lowest plasmon is taken as the first energy at which ε₁ rises through zero with an ε₂ under 2, or under 5 if that zero is sharp. The strongest peak of energy loss can lie far higher. Over 8 eV ε₁ often grazes zero, so the plasmon can be many eV wide, and another zero could have counted. Its energy hasn't been tested against measurement."], "structure": {"cell": {"a": 9.587, "c": 4.5}, "sites": [["Hf", "8h", 0.3331, 0.3331, 0], ["Zr", "2a", 0, 0, 0], ["Zr", "8i", 0.3297, 0, 0]], "relaxed_in": "r²SCAN", "starting_structure": "a calculated one from the Alexandria database"}, "values": {"unscreened_plasma_energy_of_free_electrons_eV": 5.11, "polarisation_of_plasmon_and_onset": "none, as they are those of the mean ε", "lowest_plasmon_eV": 16.5, "interband_onset_eV": null, "reflectance_percent": {"450 nm": 48, "550 nm": 52, "633 nm": 57, "650 nm": 59}, "permittivity_at_633_nm": {"ε1": -5.2, "ε2": 16}, "interband_ε2": {"0.5 eV": 29, "0.75 eV": 28, "1 eV": 33, "1.25 eV": 28, "1.5 eV": 24, "2 eV": 15, "3 eV": 14, "5 eV": 8.4}, "plasmonic_quality_−ε1/ε2_at_633_nm": 0.32, "colour_CIELAB": {"L*": 78, "a*": 2, "b*": 4, "C*": 4}, "sunlight_absorbed_by_an_opaque_piece_percent": 37, "daylight_through_a_10_nm_film_percent": 28, "width_of_hyperbolic_range_eV": 0.0, "absorption_of_a_small_sphere_in_water_um2_per_um3": {"400 to 700 nm": 17, "700 to 1350 nm": 5.1}, "mean_interband_ε2_from_800_to_2500_nm": 29}, "ground_state": {"method": "r²SCAN", "program": "dft", "energy_above_hull_meV_per_atom": 103, "magnetic_order": "none"}, "notes_on_the_results": {"notes": ["The free electrons' plasma energy is 5.11 eV (5.1 across c and 5.2 along c). The mean ε₁ first rises through zero at 2.90 eV, but with an ε₂ of 14 that is too damped to count as a plasmon. The lowest zero that is sharp, or has little loss, is the plasmon at 16.50 eV.", "The mean ε₂ of the transitions between bands is already over 1 at 0.3 eV, the lowest energy that is looked at, so no onset is given. A clear window, in which it stays under 1 just above the plasmon, is looked for only where the plasmon lies under 5 eV.", "The absorption of a small sphere of it in water has no strong, clear peak between 0.5 and 5 eV, but rises to 60 μm² per μm³ by 5 eV. The sphere's plasmon needs ε₁ near −3.5 and a small ε₂.", "From 2.90 eV to 3.07 eV, ε₁ is negative for one polarisation and positive for another. But to count as hyperbolic it has to be larger in size than ε₂ in both, and no such range is 0.05 eV wide. Within that stretch it comes nearest at 3.01 eV, where ε is 0.29 + 14i across c and −0.33 + 15i along c."]}, "run_times": {"this_property": ["r²SCAN single point with independent-particle optics (9 atoms, 320 k-points, 80-point k-mesh for the optics, 190 bands, k·p interpolation between the k-points): 2.2 min on 4 vCPUs (Intel Xeon)."]}}